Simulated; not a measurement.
{"formula": "TiTaNb2", "space_group": "P4/mmm", "property": "magnetic ground state among collinear orders", "method": {"name": "r²SCAN", "program": "dft", "known_error": "On metals with no moment on V to Ni or in an f shell in our tests, it told rightly whether a magnet has a net moment or is an antiferromagnet in 4 of 7, gave moments to 7 of 18 that have no magnetic order, and made weak magnets' moments several times too large. Its competing phases and elements may have used any of our builds. Put on one zero, their energies agreed within 0.13 meV per atom in nine of ten, but about one magnetic run in fifty ended in another state."}, "notes": ["The moments are spins alone, and a site's is that within a sphere whose radius is about 0.4 of its atom's shortest bond.", "The values with spin–orbit coupling rest on a further run, with no atom moved and the spins started along c. All the others leave it out.", "r²SCAN can give a metal moments that are too large, or that the real one lacks, and can choose the wrong order."], "caution": "Some of these results are doubtful; see the notes after them.", "structure": {"cell": {"a": 3.314, "c": 6.534}, "sites": [["Ti", "1a", 0, 0, 0], ["Ta", "1b", 0, 0, 0.5], ["Nb", "2h", 0.5, 0.5, 0.254]], "relaxed_in": "r²SCAN", "starting_structure": "a calculated one from the Alexandria database"}, "values": {"magnetic_order": "antiferromagnetic", "kind_of_order_is_decided_in_this_method": true, "net_moment_μB_per_formula_unit": 0.0, "site_moments_μB": {"Ti": [0.87, -0.87], "Ta": [0.11, -0.11]}, "with_spin_orbit": {"sizes_of_spin_moments_μB": {"Ti": 0.87}}, "without_it_on_the_same_k_points": {"sizes_of_spin_moments_μB": {"Ti": 0.87}}, "list_of_orders": [{"order": "the ground state's order (spins opposed in all of the Ti–Ti pairs at 3.29 Å)", "energy_meV_per_magnetic_atom": -29}, {"order": "parallel spins (0.4 μB on Ti and 0.2 μB on Nb)", "energy_meV_per_magnetic_atom": -11.9}, {"order": "no moments", "energy_meV_per_magnetic_atom": 0}]}, "ground_state": {"method": "r²SCAN", "program": "dft", "energy_above_hull_meV_per_atom": 55}, "notes_on_the_results": {"notes": ["By their coarse meshes of k-points, the list's energies can be several meV off.", "Spins are opposed in all of the Ti–Ti pairs at 3.31 Å and in none at 4.69 Å. The spins form alternating (110) layers, 2.3 Å apart.", "This is the lowest state found from ten collinear starts. The list's distances and energies, per Ti, are from rougher runs with fewer k-points, on the structure relaxed from parallel spins. With the two compared states relaxed and with the full k-points, this state lies 31 meV per Ti below the state without moments."]}}